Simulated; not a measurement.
{"film": "amorphous In–Ga–Zn oxide (In:Ga:Zn = 5:1:6)", "defect": "one added H", "method": "Plane-wave PAW DFT in VASP 6.6.1, with the potentials In_d, Ga_d_GW, Zn, O and H, at 450 eV, in a periodic amorphous cell of about 72 metal atoms, made self-consistent at the one k-point (¼, ¼, ¼). Each run begins with a rough one in PBEsol, which in a charged cell gives a BRMIX warning, as it starts from neutral atoms. Every run is a single point at a structure that r²SCAN relaxed in our DFT code, in a cell that a learned potential had quenched. A defect's structure is a minimum from a search about one site. It needn't be the lowest there, nor its charge the stable one. The cell has one defect for about 100 O, and a uniform background cancels any charge. Its O are matched to the perfect film's by the least movement, which also names any vacant site, and a distance from the defect is from the nearest of that site and its H. r²SCAN and LAK are meta-GGAs, and HSE06 is a screened hybrid. A shift is a core electron's binding energy, as XPS sees it, less its element's mean in the perfect cell. An initial-state shift has no hole, and is that of the depth of r²SCAN's 1s level, for the metals too. A shift with the hole comes from the cost in total energy of taking an electron from one atom's O 1s, In 3d, Ga 2p or Zn 2p shell and out of the cell, while the valence electrons relax, without spin, and the atoms and the other core electrons are held. That cost less the 1s level's depth is set against its mean over eight O, or two atoms of that metal, drawn at random from the perfect cell, and the difference is added to the initial-state shift. A defect's cell is aligned with the perfect one on the levels of the half of the atoms that lie furthest from the defect. The atoms described are any hydroxyl's O, the nearest metal to any H on metal and, where electrons are trapped, the nearby metal or pair of metals whose spheres gain most s electrons in r²SCAN. Beside an H, those must also match the metals that hold the electrons in our DFT code. If that leaves no O or no metal, the most changed one is added, which is that within 4 Å whose 1s level the defect moves most, up or down. In, Ga and Zn count as bonded to O within 2.65, 2.35 and 2.5 Å, and to H within 2.45, 2.2 and 2.25, and H to O within 1.3.", "film's_making": "The film is modelled by 7 cubic, periodic and stoichiometric cells of 162 atoms, with no surface and no hydrogen of their own. A learned potential cooled each from a melt, at 10 K/ps from 1,900 to 700 K, at no pressure. 1 more of this film's cells was dropped for beginning to crystallise. r²SCAN relaxed the cells to zero pressure, though a cube keeps a shear stress of about 1 GPa, and aged them: it put a vacancy (neutral, and +2) or a proton at each O, or a hydride beside each metal atom, relaxed, undid that and relaxed again, and kept any form that was over 0.04 eV lower with no O–O or metal–metal bond. A wider search can still find lower ones. A sputtered or ALD film isn't made so, and its structure may differ.", "known_errors": "An initial-state shift can have the wrong sign beside a defect: in our first 450 or so defects, r²SCAN's hole added 0.4 to 1.0 eV at a hydroxyl, and took 0.3 to 1.0 eV from a metal with trapped electrons, 0.2 ± 0.1 from a hydride's metal and 0.1 ± 0.2 from an O beside a vacancy. Beside a charged defect that was alone, with no free carriers, the shifts would be roughly 0.2 eV higher for each positive charge and lower for each negative one, which can be 100% of them, and that isn't added. The few drawn atoms leave the zero of the shifts with a hole unsure by about 0.04 eV, or 8% of a shift of 0.5 eV. In five defects' cells, a cutoff of 600 eV or four k-points moved r²SCAN's shifts by at most 0.01 eV, or 2% of their mean size. Between gases, such shifts were within about 5% of those of PySCF with all electrons, though each metal had only two or three gases. No larger cell was tried, and no second code has repeated a film.", "lab_check": "Against hydroxyls' measured O 1s shifts in eight crystalline hydroxides and oxyhydroxides, r²SCAN's were 14% (0.16 eV) off on average, mostly too small, which passes our bar of 25%. LAK's and HSE06's were 12% off. In amorphous InGaZnO₄, ZnGa₂O₄ and ZnAl₂O₄, seven separations of O 1s from a metal's line, less the same in that metal's own oxide, were 92% (0.23 eV) off in r²SCAN, which misses that bar, though the sources themselves scatter by 0.1 to 0.3 eV. The shifts of metal–metal bonds in GaSe and InSe had the right sign and were 33% too small, but are too few for a test. No shift at a vacancy or a hydride was checked.", "series": "XPS shifts: added H atoms in amorphous In–Ga–Zn oxide (In:Ga:Zn = 5:1:6)", "cell": {"name": "cell 3, site 79", "atoms_with_no_defect": "In30 Ga6 Zn36 O90", "side_Å": 12.78, "film's_density_g/cm³": 6.14}, "charge": "−1", "hydrogen_is": "a hydroxyl", "atoms_within_4_Å_of_the_defect_or_described_below,_by_their_numbers_in_this_cell,_xyz_in_Å": "H 162: 0.00 0.00 0.00; O 146: -0.64 0.70 0.19; O 72: 1.50 -1.34 -0.59; Zn 71: -0.26 1.17 2.14; O 118: 1.00 -0.52 2.34; In 8: -0.42 -1.42 -2.13; In 14: -2.56 -0.22 0.55; Ga 35: 2.28 -0.90 1.07; O 79: -1.89 -1.92 -0.53; Zn 53: -0.41 1.19 -2.61; O 83: -1.76 -0.47 2.45; O 156: 0.22 2.70 -1.64; Zn 65: -0.40 -1.86 2.55; O 148: 1.31 2.40 1.70; In 18: 1.84 2.63 -0.33; O 109: 2.73 1.29 -1.93; O 144: 3.53 0.40 0.80; In 9: 2.91 -0.91 -2.12; Zn 39: -1.40 -3.45 0.59; O 137: -3.47 1.60 0.06; O 77: -1.54 2.94 2.21", "about_this_form": ["A wider search in r²SCAN has since found a lower form at this site and charge.", "In r²SCAN this form's highest filled level lies over the conduction edge or within 0.3 eV of it, so in a larger cell the band may take its electrons.", "Its H is bonded as at charge +1, and metals nearby trap the two further electrons. Except in Ga-rich films with no In, such forms nearly always lie over their site's form at +1 in HSE06, even with the Fermi level at the conduction edge."], "atoms": [{"line": "O 1s of atom 146", "is": "a hydroxyl's O", "neighbours_(and_how_many_O_each_metal_has)": "Zn at 2.03 Å (6 O), In at 2.16 Å (5 O); H at 0.968 Å", "from_the_defect_Å": 0.97, "in_the_perfect_film": "Zn at 1.96 Å (4 O), In at 2.02 Å (4 O), In at 2.12 Å (5 O)", "moved_from_there_Å": 1.7, "initial-state_shift_in_r²SCAN_eV": -0.12, "of_which_the_change_from_the_perfect_film_eV": 0.25, "shift_with_the_hole_eV": {"r²SCAN": 0.51, "LAK": 0.63, "HSE06": 0.47}}, {"line": "In 3d of atom 8", "is": "a metal with a share of the trapped electrons", "neighbours": "O at 2.10, 2.23, 2.31 and 2.47 Å; nearest metal Zn at 2.65 Å", "from_the_defect_Å": 2.6, "in_the_perfect_film": "O at 1.98, 2.02, 2.12 and 2.22 Å; nearest metal In at 3.15 Å", "moved_from_there_Å": 1.0, "s_electrons_gained_in_r²SCAN": 0.16, "initial-state_shift_in_r²SCAN_eV": 0.05, "of_which_the_change_from_the_perfect_film_eV": -0.04, "shift_with_the_hole_eV": {"r²SCAN": -0.59, "LAK": -0.59, "HSE06": -0.69}}, {"line": "Zn 2p of atom 53", "is": "a metal with a share of the trapped electrons", "neighbours": "O at 1.91, 2.00 and 2.04 Å; nearest metal In at 2.65 Å", "from_the_defect_Å": 2.9, "in_the_perfect_film": "O at 1.91, 1.96, 1.97 and 2.06 Å; nearest metal Zn at 3.12 Å", "moved_from_there_Å": 0.37, "s_electrons_gained_in_r²SCAN": 0.05, "initial-state_shift_in_r²SCAN_eV": 0.14, "of_which_the_change_from_the_perfect_film_eV": 0.32, "shift_with_the_hole_eV": {"r²SCAN": -0.53, "LAK": -0.64, "HSE06": -0.59}}], "other_atoms_within_4_Å": {"columns": "the atom (and its neighbours), its distance from the defect in Å, its initial-state shift in r²SCAN, and the change in that from the perfect film, in eV", "rows": ["O 72 (In3Ga) 2.09 0.14 -0.30", "Zn 71 (6 O, was 5 O) 2.45 -0.43 -0.42", "O 118 (GaZn3) 2.60 0.06 -0.09", "In 14 (5 O) 2.63 -0.33 0.09", "Ga 35 (4 O) 2.68 -0.37 -0.22", "O 79 (In2Zn2) 2.74 0.32 0.26", "O 83 (In2Zn2) 3.06 -0.07 0.05", "O 156 (InZn2) 3.16 -0.67 -0.26", "Zn 65 (4 O) 3.19 0.47 0.23", "O 148 (In2Zn2) 3.22 -0.10 -0.16", "In 18 (5 O) 3.22 0.04 -0.02", "O 109 (In3Zn) 3.59 0.30 -0.02", "O 144 (In2Ga) 3.64 -0.33 -0.37", "In 9 (5 O) 3.71 -0.04 -0.05", "Zn 39 (3 O, was 4 O) 3.77 0.74 0.88", "O 137 (InZn3) 3.82 -0.06 0.12", "O 77 (InZn3) 3.99 -0.12 0.11"]}, "initial-state_shifts_in_r²SCAN_of_the_cell's_89_O_other_than_a_hydroxyl's": {"mean_change_from_the_perfect_film_of_the_10_within_4_Å_eV": -0.07, "greatest_eV": {"here": 0.88, "at_the_same_sites_in_the_perfect_film": 0.88}, "number_over_+0.8_eV": {"here": 2, "at_the_same_sites_in_the_perfect_film": 2}}, "rough_addition_to_the_shifts_beside_the_defect_if_it_were_alone,_with_no_background_or_free_carriers,_as_a_point_charge_in_the_film's_calculated_static_permittivity_eV": -0.2, "mean_seconds_for_one_hole_on_16_vCPUs,_with_the_last_two_starting_from_r²SCAN's_orbitals": {"the start in PBEsol": 224, "r²SCAN": 352, "LAK": 425, "HSE06": 2586}, "run_times": ["r²SCAN ground state, with core levels and field gradients, in VASP, 2 runs (162 to 163 atoms): 540 to 588 s each on 16 vCPUs (AMD EPYC, Intel Xeon).", "single points with a core hole in r²SCAN, then LAK, then HSE06, in VASP, 3 runs (163 atoms): 3,393 to 3,762 s each on 16 vCPUs (AMD EPYC, Intel Xeon).", "LAK ground state, with core levels and field gradients, in VASP (163 atoms): 910 s on 16 vCPUs (AMD EPYC).", "HSE06 ground state, with core levels and field gradients, in VASP (163 atoms): 2,845 s on 16 vCPUs (Intel Xeon)."]}